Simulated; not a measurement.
{"material": "amorphous Sb₃₆Te₄₂Se₂₂", "nominal_atomic_percent": {"Sb": 36.0, "Se": 22.0, "Te": 42.0}, "how_its_cells_were_made": "A learned potential (a NEP) cooled 6 melts of about 100 atoms (starting temperature 1200 K) at 0.7 to 6.3 K/ps, under 0.3 GPa, and another, PET-MAD, annealed them. VASP, in r²SCAN+rVV10 without spin, then relaxed each glass's atoms and volume at 0 K. The melts were cooled under a load, which was chosen to bring six trial glasses near their measured densities. So fast a quench leaves more disorder than a real glass has, and the composition may really crystallise or unmix.", "remarks": ["Some of these results are doubtful; see the notes after them."], "cells": 5, "density": {"method": "The volume that VASP's r²SCAN+rVV10 gave after the learned potential's quench.", "known_error": "It was about 4% under the measured density in 32 chalcogenide glasses and films.", "g_per_cm3": 5.61}, "thermal_conductivity": {"method": "Calculated by the harmonic theory of Allen and Feldman, in r²SCAN+rVV10 without spin, by our plane-wave PAW DFT code. That relaxed each cell's atoms again at its volume, to 0.003 eV/Å, and found its force constants by perturbation theory, at 300 eV and Γ. They were interpolated to 4×4×4 wavevectors, with the long-ranged forces of the Born charges. Those forces are left out in cell 4, where the filled and empty levels at that k-point, which may be a defect's, lie within 0.5 eV, and the levels there are smeared by 0.05 eV. A mode's diffusivity sums its couplings to the others by the heat flux, and we gave that sum's delta function a Gaussian's standard deviation of 0.28 to 0.29 meV, which is four spacings of the lower half of the modes. The modes have Bose–Einstein statistics, and the structure is frozen at every temperature. Anharmonicity, the long free paths of sound waves, any electrons' heat and a film's interfaces are left out.", "known_error": "It usually reads low, and it failed its check on changes. For about 35 chalcogenide glasses and films at room temperature, it gave a median of about 0.75 of the measured value, and 0.6 to 1.15 for eight in ten. Most bulk selenides read about 0.7, as did Ge₂Sb₂Te₅, the best-measured film, while one laboratory's films and two Te-rich glasses mostly read high. It followed the changes among bulk Ge–Ga–Se glasses, but among like tellurides it did worse than assuming none. Other temperatures are unchecked, and many such glasses soften or crystallise below 600 K.", "numerical_tests": "In tests on about ten chalcogenide cells, another k-point moved the value at 300 K by up to 4%, and the recommended 500 eV by about 1% at most. Leaving out the Born charges' forces lowered it by 2 to 6%. VASP's force constants, with our own sum, gave 7% more in one cell. Twice the atoms moved GeSe₂'s by −1 ± 3%.", "cautions": ["Some of these results are doubtful; see the notes after them."], "at_300_k_w_per_m_k": 0.164, "its_standard_error_over_the_cells": 0.006, "by_cell_at_300_k_w_per_m_k": {"1": 0.18, "2": 0.165, "3": 0.172, "4": 0.158, "5": 0.146}, "thermal_diffusivity_at_300_k_mm2_per_s": 0.138, "by_temperature_w_per_m_k": {"100 K": 0.151, "150 K": 0.159, "200 K": 0.162, "250 K": 0.163, "300 K": 0.164, "400 K": 0.165, "500 K": 0.165, "600 K": 0.166}, "notes_on_the_results": {"cautions": ["In cells 1, 3 and 5, some interpolated modes away from Γ are imaginary, and are left out."]}}, "minimum_thermal_conductivity": {"method": "Cahill and Pohl's formula, for comparison, with the speeds of sound from Voigt's averages of VASP's r²SCAN+rVV10 elastic constants. For those a learned potential proposed how the ions follow a strain.", "known_error": "It reads high. For about 35 chalcogenides, the value at 300 K was a median 1.3 times the measured one, and 1.1 to 2.1 for eight in ten. Such cells' Young's moduli average about 14% under the measured ones, so the speeds are probably a little low.", "longitudinal_and_transverse_speeds_km_per_s": [2.19, 1.16], "at_300_k_w_per_m_k": 0.24, "at_high_temperature_w_per_m_k": 0.24}, "thermodynamics": {"method": "Our harmonic sums over the same r²SCAN+rVV10 modes of our DFT code, at constant volume.", "known_error": "They weren't checked against measurements. They leave out anharmonicity, expansion, the glass transition and the configurational entropy.", "heat_capacity_j_per_g_k": {"100 K": 0.179, "150 K": 0.198, "200 K": 0.206, "250 K": 0.21, "300 K": 0.212, "400 K": 0.214, "500 K": 0.215, "600 K": 0.216}, "vibrational_entropy_at_300_k_j_per_k_and_mole_of_atoms": 48.9, "zero_point_energy_mev_per_atom": 18.3}, "vibrations": {"method": "Our sums over the same harmonic r²SCAN+rVV10 modes and Allen–Feldman diffusivities of our DFT code, with the cells pooled. A participation ratio is 1 where all atoms share a mode's energy equally.", "known_error": "They weren't checked against measurements. In four cells of various glasses, VASP's wavenumbers agreed within about 5 cm⁻¹ (root mean square). So small a cell describes the lowest band poorly, and overstates a localised mode's participation ratio.", "columns": ["per cent of the modes", "their mean diffusivity in mm²/s", "per cent of the conductivity at 300 K", "their mean participation ratio at Γ", "per cent of the infrared intensity at Γ, by the Born charges of cells 1, 2, 3 and 5"], "by_wavenumber_per_cm": {"0 to 20": [3.6, 0.458, 12.2, 0.42, 1.1], "20 to 40": [12.5, 0.274, 25.4, 0.5, 3.7], "40 to 60": [15.5, 0.188, 21.4, 0.5, 7.5], "60 to 80": [14.4, 0.139, 14.7, 0.44, 10.7], "80 to 100": [11.0, 0.107, 8.6, 0.35, 14.7], "100 to 120": [7.3, 0.081, 4.3, 0.22, 13.4], "120 to 140": [7.8, 0.073, 4.1, 0.22, 18.0], "140 to 160": [10.0, 0.07, 5.0, 0.26, 11.7], "160 to 180": [8.9, 0.052, 3.3, 0.21, 9.5], "180 to 200": [4.6, 0.023, 0.7, 0.09, 6.2], "200 to 220": [4.1, 0.012, 0.3, 0.06, 3.2], "220 to 240": [0.3, 0.008, 0.0, 0.06, 0.4]}}, "dielectric_response": {"method": "Perturbation theory in r²SCAN+rVV10 by our DFT code, on one shifted k-point, with the ions' part from the harmonic modes at Γ. One soft mode can dominate that part in a cell, so these are medians over cells 1, 2, 3 and 5.", "known_error": "These weren't checked against measurements, and defect levels in a quenched cell's gap can inflate them. In 99 chalcogenide cells the electronic constant was a median 6% above that of a method in VASP, and the static one 9%. In cells 1, 2, 3 and 5, the program warned that the k-points may be too few for this response.", "electronic_dielectric_constant": 16.3, "static_dielectric_constant": 45.2, "mean_born_charges_e": {"Sb": 3.63, "Se": -2.58, "Te": -1.76}}, "notes_on_the_results": {"remarks": ["1 of the 6 melts showed Bragg peaks at first, and ended amorphous only when cooled again, faster.", "1 of the 6 melts ended with crystallites or stacked layers, and is left out."]}, "run_times": ["r²SCAN+rVV10 relaxation, perturbation theory with a field and Allen–Feldman sums in our DFT code, 4 runs (100 atoms): 3,002 to 3,592 s each on 16 vCPUs (AMD EPYC).", "r²SCAN+rVV10 relaxation, perturbation theory and Allen–Feldman sums in our DFT code (100 atoms): 3,680 s on 16 vCPUs (AMD EPYC)."]}